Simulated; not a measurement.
{"formula": "WCr4Pt", "space_group": "F-43m", "property": "magnetic ground state among collinear orders", "method": {"name": "r²SCAN", "program": "dft", "known_error": "On metals of V to Ni other than oxides and halides in our tests, it told rightly whether a magnet has a net moment or is an antiferromagnet in 82 of 96, made strong magnets' net moments 14% too large on average, and gave moments to 13 of 22 that have no magnetic order. Its competing phases and elements may have used any of our builds. Put on one zero, their energies agreed within 0.13 meV per atom in nine of ten, but about one magnetic run in fifty ended in another state."}, "notes": ["The moments are spins alone, and a site's is that within a sphere whose radius is about 0.4 of its atom's shortest bond.", "The values with spin–orbit coupling rest on a further run, with no atom moved and the spins started along c. All the others leave it out.", "Plain r²SCAN's moments in the antiferromagnetic metals that we tested were about right where the measured ones are large, but 1 to 2 μB too high where those are about 2 μB or less. Plain r²SCAN also gives moments, small or large, to many metals that have no magnetic order."], "caution": "Some of these results are doubtful; see the notes after them.", "structure": {"cell": {"a": 6.73}, "sites": [["W", "4a", 0, 0, 0], ["Cr", "16e", 0.6263, 0.6263, 0.6263], ["Pt", "4c", 0.25, 0.25, 0.25]], "relaxed_in": "r²SCAN", "starting_structure": "a calculated one from the Alexandria database"}, "values": {"magnetic_order": "antiferromagnetic", "kind_of_order_is_decided_in_this_method": false, "net_moment_μB_per_formula_unit": 0.0, "site_moments_μB": {"Cr": [0.61, -0.61]}, "with_spin_orbit": {"sizes_of_spin_moments_μB": {"Cr": 0.67}}, "without_it_on_the_same_k_points": {"sizes_of_spin_moments_μB": {"Cr": 0.68}}, "list_of_orders": [{"order": "the ground state's order (spins opposed in 2/3 of the Cr–Cr pairs at 2.35 Å)", "energy_meV_per_magnetic_atom": -2.5}, {"order": "spins opposed in half of the Cr–Cr pairs at 2.35 Å (0.2 to 0.6 μB on Cr)", "energy_meV_per_magnetic_atom": -1.3}, {"order": "no moments", "energy_meV_per_magnetic_atom": 0}]}, "ground_state": {"method": "r²SCAN", "program": "dft", "energy_above_hull_meV_per_atom": 332}, "notes_on_the_results": {"notes": ["By their coarse meshes of k-points, the list's energies can be several meV off.", "The magnetic order is undecided, since the lowest states are too close to rank with confidence. The values are for one of them. Spins are opposed in 2/3 of the Cr–Cr pairs at 2.35 Å and in 2/3 at 2.40 Å. The spins form alternating (100) layers, 1.7 Å apart. DFT often gives a metal weak moments that the real one lacks, so this one's may not be real.", "This is the lowest state found from 15 collinear starts. The list's distances and energies, per Cr, are from rougher runs with fewer k-points, on the structure relaxed from parallel spins. With the two compared states relaxed and with the full k-points, this state lies 2.4 meV per Cr below the state without moments.", "In its magnetic order, a distortion strains the crystal by up to 0.6%, which is averaged out in the structure that is given."]}}